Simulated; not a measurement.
{"formula": "Co6Si2B", "space_group": "P-62m", "property": "surface energy and work function", "of": {"face": "(0 0 0 1)", "terminations": ["Co3B, with Co3Si2 at 1.35 Å beneath it as cut", "Co3Si2, with Co3B at 1.35 Å beneath it as cut"]}, "method": {"name": "r²SCAN on a slab", "program": "dft", "known_error": "In our r²SCAN tests on four faces of Fe and Ni, work functions were 0.25 to 1.0 eV too low, and Fe's mean surface energy matched measurement; other magnets' are untested."}, "notes": ["The slab was started in the crystal's magnetic order, and no other was tried at the face.", "The surface stress is rough: in our test on one face of a metal, it went from 0.8 to 1.9 N/m with the mesh and the thickness.", "The moments are sizes, for each element's outermost atoms, however deep those lie. Each is within a sphere whose radius is about 0.4 of its atom's shortest bond, so a change in that bond at the face changes the value by that alone.", "The slab's two sides differ, so its energy and stress are their means, and any pair of numbers is in the order of the terminations.", "The slab is bare and stoichiometric. A learned potential (PET-OMat) chose its cut and starting positions, from which r²SCAN relaxed it, with its middle held. A reconstruction may have been missed, and no other thickness was tried.", "The remaining notes are on the crystal's structure and ground state.", "r²SCAN puts the magnetic metals Cr, Fe and Co too low in energy beside many of their compounds, so one that has been made can seem unstable, most of all where that element is among its competing phases.", "r²SCAN can give a metal moments that are too large, or that the real one lacks, and can choose the wrong order."], "caution": "The crystal's structure or ground state is in some doubt; see the notes after the results.", "structure": {"cell": {"a": 6.212, "c": 2.705}, "sites": [["Co", "3f", 0.244, 0, 0], ["Co", "3g", 0.6073, 0, 0.5], ["Si", "2c", "1/3", "2/3", 0], ["B", "1b", 0, 0, 0.5]], "relaxed_in": "r²SCAN", "starting_structure": "a calculated one from the Alexandria database", "slab": {"atoms": 72, "thickness_A": 10.8, "surface_cell": {"a": 6.13, "b": 10.9, "gamma": 90.0}}}, "values": {"mean_surface_energy_J_per_m2": 2.52, "work_function_eV": [4.02, 4.16], "mean_tensile_surface_stress_averaged_over_directions_N_per_m": 2.5, "outer_atoms_move_out_from_slab_middle_A": [{"Co": -0.02, "B": -0.07}, {"Co": -0.07, "Si": -0.03}], "moment_within_spheres_of_topmost_atoms_μB": [{"Co": 1.71}, {"Co": 1.43}], "their_moment_within_spheres_in_the_crystal_μB": [{"Co": {"least": 1.12, "greatest": 1.47}}, {"Co": 1.27}]}, "ground_state": {"method": "r²SCAN", "program": "dft", "energy_above_hull_meV_per_atom": 44, "magnetic_order": "antiferromagnetic"}, "notes_on_the_results": {"notes": ["The cut breaks 44.9 Co–Co (2.48 to 2.71 Å), 18.0 Co–Si (2.32 to 2.38 Å) and 9.0 Co–B (2.02 to 2.05 Å) bonds per nm², for the two new faces together.", "Another cut of this face gives 2.51 J/m².", "The remaining notes are on the crystal's structure and ground state.", "In its magnetic order, a distortion strains the crystal by up to 1.3% and shifts atoms by up to 0.09 Å, which is averaged out in the structure that is given."]}, "run_times": {"this_property": ["The learned potential PET-OMat, first guess at the structure, which DFT may not use (18 atoms): 18 s on 4 vCPUs (AMD EPYC).", "The learned potential PET-OMat, screening and relaxations of candidate slabs, 5 runs: from 49 s to 2.4 min (both of those: at most 96 atoms, 1 face) on 16 vCPUs, summing to 7.2 min.", "r²SCAN relaxation in a fixed cell, 4 runs (spin-polarised, cell with vacuum): from 69 s (18 atoms, 84 k-points, 6 steps) to 7.8 min (72 atoms, 24 k-points, 7 steps) on 16 vCPUs (AMD EPYC), summing to 17 min.", "r²SCAN single point, 5 runs (spin-polarised): from 58 s (18 atoms, 1,080 k-points) to 6.4 min (72 atoms, 45 k-points, cell with vacuum) on 16 vCPUs (AMD EPYC), summing to 13 min.", "r²SCAN single point, 2 runs (18 atoms, spin-polarised): 5 s (1,100 k-points) and 5 s (1,080 k-points) on one H100 GPU.", "Together these used 10 vCPU-hours and 10 s of an H100.", "These runs were for 4 cuts of its faces together."]}}